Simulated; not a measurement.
{"formula": "RbHgF4", "space_group": "C2/c", "property": "refractive index and optical absorption", "method": {"name": "r²SCAN by independent particles, moved to HSE06's gap, without excitons, local fields, phonons or spin–orbit coupling", "program": "dft", "known_error": "We have no test on magnets, and in our tests on 54 other crystals with direct gaps over 1.2 eV, it missed the refractive index measured below the gap by 3% on average."}, "notes": ["The onsets share the error of HSE06's gap. We have no test on such magnets, and in our tests on 44 magnetic insulators of 3d metals HSE06 missed the measured gap by 0.7 eV on average.", "The remaining notes are on the crystal's structure and ground state.", "r²SCAN can choose the wrong magnetic order, or give one to a crystal that really has none."], "caution": "Some of these results are doubtful; see the notes after them.", "structure": {"cell": {"a": 13.599, "b": 5.877, "c": 6.037, "beta": 113.57}, "sites": [["Rb", "4e", 0, 0.2215, 0.25], ["Hg", "4c", 0.25, 0.25, 0], ["F", "8f", 0.1112, 0.3938, 0.9805], ["F", "8f", 0.1688, 0.0583, 0.691]], "relaxed_in": "r²SCAN", "starting_structure": "a calculated one from the Alexandria database"}, "values": {"refractive_index_at_long_wavelengths": 1.67, "electronic_permittivity": 2.8, "refractive_index_at_589_nm": 1.77, "refractive_index_at_589_nm_by_polarisation": {"along b": 1.7, "at 7° from c": 1.73, "nearly perpendicular to the bc plane": 1.88}, "birefringence_at_long_wavelengths": 0.119, "birefringence_at_589_nm": 0.183, "abbe_number": null, "onset_of_direct_absorption_at_1_per_μm_eV": 2.27, "onset_above_band_gap_eV": 0.03, "onset_of_direct_absorption_at_10_per_μm_eV": 3.58, "direct_absorption_at_589_nm_per_μm": 0, "efficiency_of_an_ideal_solar_cell_0.5_μm_thick_by_direct_absorption_percent": 5.9}, "ground_state": {"method": "r²SCAN", "program": "dft", "energy_above_hull_meV_per_atom": 0, "magnetic_order": "antiferromagnetic", "kind_of_order_is_decided_in_this_method": false}, "notes_on_the_results": {"notes": ["Every transition is moved up by 1.28 eV, which makes the least direct gap 2.27 eV, as in HSE06. The band gap in HSE06 is 2.24 eV, and without phonons nothing is absorbed between the two.", "The transition across r²SCAN's least direct gap is forbidden or nearly so: its Kane energy 2|p|²/m is under 0.01 eV. The first transition at that point whose mean Kane energy is 1 eV or more lies 2.85 eV higher.", "The polarisations' onsets lie close together: their spread, from where one reaches 1 per μm to where all do, is 0.06 eV.", "Up to 9 eV, the mean ε₂, smoothed by 0.1 eV, has peaks of 0.42 at 2.4 eV, 1.7 at 3.7 eV, 1.5 at 4.1 eV and 5.6 at 5.1 eV.", "The mean index doesn't rise from 656 nm to 486, where it is 1.74 and 1.71, so it has no Abbe number.", "Sunlight (AM1.5G) offers 9.9 mA/cm² above the band gap of 2.24 eV, of which a film 500 nm thick on a mirror, with no reflection at its front, absorbs 3.3. With only the radiative loss of a perfect absorber with that gap, a film's efficiency would be 5.9%. That is as uncertain as the absorption near the edge.", "The shift exceeds the gap that it corrects, so the strength of the absorption near the edge is uncertain. Where that absorption is strong, the index is uncertain too, even at long wavelengths. In a magnet one shift for all transitions is crude, and those within an ion's own shell, which colour many such crystals, are missing. If p, d or f levels of Hg form a band edge, spin–orbit coupling mixes them, which can brighten a weak or forbidden transition, though not one that parity forbids.", "The remaining notes are on the crystal's structure and ground state.", "The magnetic order is undecided, since the lowest states are too close to rank with confidence.", "The gap depends on the order: in r²SCAN and on the same k-points, another state, with a net moment of 1.0 μB per formula unit, has a gap that is 0.06 eV narrower.", "At its size, the gap in r²SCAN is typically 20 to 40% too narrow, by our tests, and can be under half the real one."]}, "run_times": {"this_property": ["HSE06 single point with band energies (24 atoms, 18 k-points, bands at 7 k-points, spin-polarised): 99 s on 16 vCPUs (Intel Xeon).", "r²SCAN single point with independent-particle optics (24 atoms, 96 k-points, 201 bands, k·p interpolation between the k-points, spin-polarised): 60 s on 16 vCPUs (AMD EPYC).", "r²SCAN single point with independent-particle optics (24 atoms, 96 k-points, 1 k-point for the optics, 33 empty bands, spin-polarised): 56 s on 16 vCPUs (Intel Xeon).", "Together these used 57 vCPU-minutes."]}}